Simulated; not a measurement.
{"formula": "MnIr", "space_group": "P4/mmm", "property": "dilute substitutional solute", "of": {"solute": "Si"}, "method": {"name": "r²SCAN supercell, relaxed in a fixed cell and corrected for its strain", "program": "dft", "known_error": "In pure non-magnetic metals, plain r²SCAN missed 22 measured heats of solution by 0.13 eV on average and up to 0.5, 32 changes of volume by 0.6 Å³ and up to 3.8, with transition metals' the worst, and 18 bindings with a vacancy by 0.07 eV and up to 0.2, and all three heats at saturation were 0.3 to 0.7 eV too high; no compound was checked; no magnet was checked in this functional."}, "notes": ["One atom of Si took the place of one of Mn or Ir in an antiferromagnetic supercell of 64 atoms that repeats every 10.6 Å, and the atoms were relaxed in the fixed cell. Each of two unlike sites was calculated.", "No site between the atoms was calculated. Each relaxation kept its starting symmetry, so a lower form with less would have been missed. Zero-point motion and the entropy of vibrations are left out.", "The values leave out spin–orbit coupling.", "The remaining notes are on the crystal's structure and ground state.", "r²SCAN can give a metal moments that are too large, or that the real one lacks, and can choose the wrong order.", "r²SCAN's large moments on Mn made several metals' volumes over 5% too large in our tests."], "values": {"replaces": "Mn", "heat_of_solution_from_its_element_eV": -1.07, "chemical_potential_of_the_replaced_atom_for_that_heat_from_its_element_eV": -0.91, "replaces_at_saturation": "Ir", "heat_of_solution_at_saturation_eV": 0.2, "change_of_volume_Å3_per_solute_atom": -0.1}, "structure": {"cell": {"a": 2.739, "c": 3.613}, "sites": [["Mn", "1a", 0, 0, 0], ["Ir", "1d", 0.5, 0.5, 0.5]], "relaxed_in": "r²SCAN", "starting_structure": "a measured one from the Crystallography Open Database"}, "ground_state": {"method": "r²SCAN", "program": "dft", "energy_above_hull_meV_per_atom": 0, "magnetic_order": "antiferromagnetic"}, "notes_on_the_results": {"notes": ["Its heat of solution on Mn is −1.07 eV, counted from Si (space group Fd-3m), so dissolving it gives off heat. That is for the growth of the host that favours the solute most, with a chemical potential, counted from the element at 0 K, of −0.91 eV for Mn, in equilibrium with solid MnIr₇ from Alexandria. It would be −1.00 eV on Ir, in the growth that favours each. At saturation the heat on Ir is 0.20 eV, with chemical potentials, counted from the elements at 0 K, of −1.20 eV for Si and −0.66 eV for Ir, in equilibrium with solid Mn₂Ir from Alexandria and solid MnIrSi from the Materials Project. The higher that is, the less dissolves.", "Relaxing moves the nearest atoms: 8 Ir by 0.04 Å inwards on average; 4 Mn by 0.05 Å outwards on average. By the cell's stress and the host's bulk modulus, each atom of Si would hardly change the crystal's volume, by −0.1 Å³. The Si has next to no moment."]}, "run_times": {"this_property": ["Choice of a supercell: 3 s on 16 vCPUs (Intel Xeon).", "r²SCAN single point, 3 runs (4 atoms, 3,072 k-points, spin-polarised): 15 to 18 s each on 4 vCPUs (AMD EPYC), summing to 50 s.", "r²SCAN single point, 2 runs (64 atoms, 192 k-points, spin-polarised): 3.1 to 4.7 min each on 16 vCPUs.", "r²SCAN relaxation in a fixed cell, 4 runs (64 atoms, 16 k-points, spin-polarised): from 49 s to 63 s (both of those: 4 steps) on 16 vCPUs (AMD EPYC), summing to 3.9 min.", "Together these used 3.2 vCPU-hours.", "Its runs, timed or not, include those on the perfect crystal, but not any shared ones behind its elements' energies and its competing phases."]}}